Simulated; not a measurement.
{"formula": "NbRhGe", "space_group": "Pnma", "property": "optical response and colour of a metal", "method": {"name": "r²SCAN", "program": "dft", "known_error": "In our tests on 21 metals, its reflectance near 633 nm missed the measured one by 4 percentage points in the median, but by 19 to 28 in copper, TiN and AuAl₂, and in an earlier test by 38 in VN."}, "notes": ["The spectrum is that of independent particles, without local fields or spin–orbit coupling. The free electrons' damping isn't calculated, but taken as 0.1 eV. The transitions between bands are smeared by 0.1 eV, and their lifetimes, which would smooth peaks and dips, are left out.", "A reflectance is a flat surface's at normal incidence, and the colour is that of its mirror reflection in daylight. They and ε are means over polarisations. The film is free-standing and has that mean ε, and the sunlight is AM1.5G. The sphere is far smaller than the wavelength, and a value for a range is a mean over photon energy.", "The lowest plasmon is taken as the first energy at which ε₁ rises through zero with an ε₂ under 2, or under 5 if that zero is sharp. The strongest peak of energy loss can lie far higher. Over 8 eV ε₁ often grazes zero, so the plasmon can be many eV wide, and another zero could have counted. Its energy hasn't been tested against measurement."], "values": {"unscreened_plasma_energy_of_free_electrons_eV": 1.63, "least_unscreened_plasma_energy_over_polarisations_eV": 1.45, "polarisation_of_plasmon_and_onset": "along b", "lowest_plasmon_eV": 21.78, "interband_onset_eV": null, "reflectance_percent": {"450 nm": 52, "550 nm": 55, "633 nm": 58, "650 nm": 58}, "permittivity_at_633_nm": {"ε1": 4.9, "ε2": 29}, "interband_ε2": {"0.5 eV": 57, "0.75 eV": 47, "1 eV": 38, "1.25 eV": 40, "1.5 eV": 37, "2 eV": 29, "3 eV": 19, "5 eV": 11}, "colour_CIELAB": {"L*": 79, "a*": 1, "b*": 3, "C*": 3}, "sunlight_absorbed_by_an_opaque_piece_percent": 42, "daylight_through_a_10_nm_film_percent": 18, "width_of_hyperbolic_range_eV": 0.0, "absorption_of_a_small_sphere_in_water_um2_per_um3": {"400 to 700 nm": 12, "700 to 1350 nm": 3.3}, "mean_interband_ε2_from_800_to_2500_nm": 43}, "structure": {"cell": {"a": 6.471, "b": 3.838, "c": 7.434}, "sites": [["Nb", "4c", 0.0275, 0.25, 0.1784], ["Rh", "4c", 0.1431, 0.25, 0.562], ["Ge", "4c", 0.261, 0.25, 0.8761]], "relaxed_in": "r²SCAN", "starting_structure": "a calculated one from the Materials Project"}, "ground_state": {"method": "r²SCAN", "program": "dft", "energy_above_hull_meV_per_atom": 0, "magnetic_order": "none"}, "notes_on_the_results": {"notes": ["The free electrons' plasma energy is 1.63 eV (1.6 along a, 1.8 along b and 1.5 along c). The plasmon is given for light polarised along b, where the crystal conducts best. That polarisation's ε₁ first rises through zero at 0.14 eV, but with an ε₂ of 121 that is too damped to count as a plasmon. The lowest zero that is sharp, or has little loss, is the plasmon at 21.78 eV.", "Up to 8 eV, the mean ε₂ of the transitions between bands has a local peak of 58 at 0.6 eV. For light polarised along b, the ε₂ of the transitions between bands is already over 1 at 0.3 eV, the lowest energy that is looked at, so no onset is given. A clear window, in which it stays under 1 just above the plasmon, is looked for only where the plasmon lies under 5 eV.", "At 633 nm, by axis, ε is 2.3 + 26i along a, −0.25 + 26i along b and 13 + 37i along c. Depending on the polarisation, it reflects 56% along a, 58% along b and 59% along c, a contrast of 3 points.", "The absorption of a small sphere of it in water has no strong, clear peak between 0.5 and 5 eV, but rises to 43 μm² per μm³ by 5 eV. The sphere's plasmon needs ε₁ near −3.5 and a small ε₂.", "From 3.34 eV to 4.71 eV, ε₁ is negative for one polarisation and positive for another, and that is the widest of several such stretches. But to count as hyperbolic it has to be larger in size than ε₂ in both, and no such range is 0.05 eV wide. Within that stretch it comes nearest at 3.97 eV, where ε is 1.3 + 13i along a, 2.1 + 11i along b and −2.2 + 11i along c."]}, "run_times": {"this_property": ["r²SCAN single point with independent-particle optics (12 atoms, 320 k-points, 97 empty bands): 55 min on 4 vCPUs (AMD EPYC)."]}}